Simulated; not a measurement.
{"formula": "Ca2CoGa6", "space_group": "P-3m1", "property": "magnetic ground state among collinear orders", "method": {"name": "r²SCAN", "program": "dft", "known_error": "On metals of V to Ni other than oxides and halides in our tests, it told rightly whether a magnet has a net moment or is an antiferromagnet in 82 of 96, made strong magnets' net moments 14% too large on average, and gave moments to 13 of 22 that have no magnetic order. Its competing phases and elements may have used any of our builds. Put on one zero, their energies agreed within 0.13 meV per atom in nine of ten, but about one magnetic run in fifty ended in another state."}, "notes": ["The moments are spins alone, and a site's is that within a sphere whose radius is about 0.4 of its atom's shortest bond.", "r²SCAN puts the magnetic metals Cr, Fe and Co too low in energy beside many of their compounds, so one that has been made can seem unstable, most of all where that element is among its competing phases.", "Plain r²SCAN's moments in the antiferromagnetic metals that we tested were about right where the measured ones are large, but 1 to 2 μB too high where those are about 2 μB or less. Plain r²SCAN also gives moments, small or large, to many metals that have no magnetic order."], "caution": "Some of these results are doubtful; see the notes after them.", "values": {"magnetic_order": "antiferromagnetic", "kind_of_order_is_decided_in_this_method": true, "net_moment_μB_per_formula_unit": 0.0, "site_moments_μB": {"Co": [0.97, -0.97]}, "list_of_orders": [{"order": "parallel spins", "energy_meV_per_magnetic_atom": 0}, {"order": "the ground state's order (spins opposed in all of the Co–Co pairs at 5.69 Å and none at 5.77 Å)", "energy_meV_per_magnetic_atom": 2.4}, {"order": "spins opposed in all of the Co–Co pairs at 5.69 Å and 2/3 at 5.77 Å", "energy_meV_per_magnetic_atom": 3.2}, {"order": "spins opposed in none of the Co–Co pairs at 5.69 Å and 1/3 at 5.77 Å", "energy_meV_per_magnetic_atom": 12.6}]}, "structure": {"cell": {"a": 5.77, "c": 5.693}, "sites": [["Ca", "2d", "1/3", "2/3", 0.1505], ["Co", "1a", 0, 0, 0], ["Ga", "6i", 0.1688, 0.8312, 0.6812]], "relaxed_in": "r²SCAN", "starting_structure": "a calculated one from the Alexandria database"}, "ground_state": {"method": "r²SCAN", "program": "dft", "energy_above_hull_meV_per_atom": 111}, "notes_on_the_results": {"notes": ["By their coarse meshes of k-points, the list's energies can be several meV off.", "Spins are opposed in all of the Co–Co pairs at 5.69 Å and in none at 5.77 Å. The spins form alternating (001) layers, 5.7 Å apart.", "This is the lowest state found from six collinear starts. The list's distances and energies, per Co, are from rougher runs with fewer k-points, on the structure relaxed from parallel spins. With the full k-points, and relaxed only where that promised a gain, this state lies 4.4 meV per Co below parallel spins. Relaxing this order promised next to no gain, so its structure is the one to which the parallel start relaxed. The list leaves out further states, from +16.6 up."]}}